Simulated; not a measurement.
{"formula": "Zr3RhGa5", "space_group": "P-62m", "property": "optical response and colour of a metal", "method": {"name": "r²SCAN", "program": "dft", "known_error": "In our tests on 21 metals, its reflectance near 633 nm missed the measured one by 4 percentage points in the median, but by 19 to 28 in copper, TiN and AuAl₂, and in an earlier test by 38 in VN."}, "notes": ["The spectrum is that of independent particles, without local fields or spin–orbit coupling. The free electrons' damping isn't calculated, but taken as 0.1 eV. The transitions between bands are smeared by 0.1 eV, and their lifetimes, which would smooth peaks and dips, are left out.", "A reflectance is a flat surface's at normal incidence, and the colour is that of its mirror reflection in daylight. They and ε are means over polarisations. The film is free-standing and has that mean ε, and the sunlight is AM1.5G. The sphere is far smaller than the wavelength, and a value for a range is a mean over photon energy. The dip is the lowest clear local minimum from 390 to 750 nm, and its place is only rough.", "The lowest plasmon is taken as the first energy at which ε₁ rises through zero with an ε₂ under 2, or under 5 if that zero is sharp. The strongest peak of energy loss can lie far higher. Over 8 eV ε₁ often grazes zero, so the plasmon can be many eV wide, and another zero could have counted. Its energy hasn't been tested against measurement."], "values": {"unscreened_plasma_energy_of_free_electrons_eV": 3.17, "least_unscreened_plasma_energy_over_polarisations_eV": 2.9, "polarisation_of_plasmon_and_onset": "along c", "lowest_plasmon_eV": 15.73, "interband_onset_eV": null, "reflectance_percent": {"450 nm": 51, "550 nm": 53, "633 nm": 52, "650 nm": 52}, "permittivity_at_633_nm": {"ε1": 12, "ε2": 24}, "dip_in_reflectance": {"wavelength_nm": 420, "reflectance_percent": 49}, "interband_ε2": {"0.5 eV": 21, "0.75 eV": 24, "1 eV": 22, "1.25 eV": 19, "1.5 eV": 21, "2 eV": 24, "3 eV": 19, "5 eV": 11}, "colour_CIELAB": {"L*": 78, "a*": -3, "b*": 2, "C*": 3}, "sunlight_absorbed_by_an_opaque_piece_percent": 48, "daylight_through_a_10_nm_film_percent": 17, "width_of_hyperbolic_range_eV": 0.0, "absorption_of_a_small_sphere_in_water_um2_per_um3": {"400 to 700 nm": 9.9, "700 to 1350 nm": 3.9}, "mean_interband_ε2_from_800_to_2500_nm": 22}, "structure": {"cell": {"a": 6.644, "c": 4.046}, "sites": [["Zr", "3f", 0.4119, 0, 0], ["Rh", "1a", 0, 0, 0], ["Ga", "2d", "1/3", "2/3", 0.5], ["Ga", "3g", 0.7546, 0, 0.5]], "relaxed_in": "r²SCAN", "starting_structure": "a guess, made by putting other elements into another crystal's structure, and relaxing or resizing it with learned potentials"}, "ground_state": {"method": "r²SCAN", "program": "dft", "energy_above_hull_meV_per_atom": 0, "magnetic_order": "none"}, "notes_on_the_results": {"notes": ["The free electrons' plasma energy is 3.17 eV (2.9 across c and 3.6 along c). The plasmon is given for light polarised along c, where the crystal conducts best. That polarisation's ε₁ first rises through zero at 0.58 eV, but with an ε₂ of 15 that is too damped to count as a plasmon. The lowest zero that is sharp, or has little loss, is the plasmon at 15.73 eV.", "Up to 8 eV, the mean ε₂ of the transitions between bands has local peaks of 27 at 0.8 eV and 27 at 2.3 eV. For light polarised along c, the ε₂ of the transitions between bands is already over 1 at 0.3 eV, the lowest energy that is looked at, so no onset is given. A clear window, in which it stays under 1 just above the plasmon, is looked for only where the plasmon lies under 5 eV.", "At 633 nm, depending on the polarisation, it reflects 53% across c and 50% along c, a contrast of 3 points.", "The absorption of a small sphere of it in water has no strong, clear peak between 0.5 and 5 eV, but rises to 46 μm² per μm³ by 5 eV. The sphere's plasmon needs ε₁ near −3.5 and a small ε₂.", "From 3.51 eV to 4.04 eV, ε₁ is negative for one polarisation and positive for another. But to count as hyperbolic it has to be larger in size than ε₂ in both, and no such range is 0.05 eV wide. Within that stretch it comes nearest at 3.88 eV, where ε is −2.3 + 16i across c and 2.5 + 17i along c."]}, "run_times": {"this_property": ["r²SCAN single point with independent-particle optics (9 atoms, 539 k-points, 128 bands, k·p interpolation between the k-points): 85 s on 4 vCPUs (AMD EPYC)."]}}